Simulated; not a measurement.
{"formula": "Sb2Te2S", "space_group": "R-3m", "property": "effective masses", "method": {"name": "HSE06 with spin–orbit coupling and without phonons, as the bare bands' conductivity masses, averaged over each edge's carriers at 300 K", "program": "dft"}, "notes": ["The remaining notes are on the crystal's structure and ground state.", "Without spin–orbit coupling, a narrow gap in r²SCAN+rVV10 of a compound of Sb, Te, Hg or Tl can be too wide as well as too narrow.", "With spin–orbit coupling a gap in r²SCAN+rVV10 is usually too narrow, so it needn't be nearer the real one than the gap without."], "caution": "Some of these results are doubtful; see the notes after them.", "structure": {"cell": {"a": 4.156, "c": 30.057}, "sites": [["Sb", "6c", 0, 0, 0.3887], ["Te", "6c", 0, 0, 0.22], ["S", "3a", 0, 0, 0]], "relaxed_in": "r²SCAN+rVV10", "starting_structure": "a calculated one from the Alexandria database"}, "values": {"electron_mass_mₑ": 0.073, "electron_mass_in_the_lightest_direction_mₑ": 0.056, "electron_mass_in_the_heaviest_direction_mₑ": 0.18, "electron_density_of_states_mass_mₑ": 0.064, "effective_density_of_conduction_states_at_300_K_per_cm3": 4.1e+17, "hole_mass_mₑ": 0.1, "hole_mass_in_the_lightest_direction_mₑ": 0.092, "hole_mass_in_the_heaviest_direction_mₑ": 0.12, "hole_density_of_states_mass_mₑ": 0.076, "effective_density_of_valence_states_at_300_K_per_cm3": 5.3e+17}, "ground_state": {"method": "r²SCAN+rVV10", "program": "dft", "energy_above_hull_meV_per_atom": 2, "magnetic_order": "none"}, "notes_on_the_results": {"notes": ["Electrons at 300 K, from the DFT code's levels in HSE06, with spin–orbit coupling. The sums are on a k-mesh of 491,520 points, which is filled where there are carriers. HSE06's levels were found at 166 distinct points, and give a gap of 0.16 eV. The electrons lie in one valley at Γ.", "Over all their valleys, the conductivity mass is 0.056 mₑ in the ab plane and 0.18 along c, with a harmonic mean of 0.073. The density-of-states mass is 0.064 mₑ, and so the complexity factor is 0.8, which is that mass over the conductivity mass's harmonic mean in all three directions, both unrounded, to the power 3/2. Among the calculated states within 0.1 eV of the edge, the next band lies at least 0.63 eV higher at the same wavevector.", "The least direct gap is only 0.16 eV. Light masses often go nearly as that gap, and then share HSE06's error in it. Their mean at 300 K can be well above the mass at the edge itself.", "Holes at 300 K, from the DFT code's levels in HSE06, with spin–orbit coupling. The sums are on a k-mesh of 243,000 points, which is filled where there are carriers. HSE06's levels were found at 121 distinct points, and give a gap of 0.16 eV. The holes lie in one valley at Γ.", "Over all their valleys, the conductivity mass is 0.092 mₑ in the ab plane and 0.12 along c, with a harmonic mean of 0.10. The density-of-states mass is 0.076 mₑ, and so the complexity factor is 0.7, which is that mass over the conductivity mass's harmonic mean in all three directions, both unrounded, to the power 3/2. Among the calculated states within 0.1 eV of the edge, the next band lies at least 1.10 eV lower at the same wavevector."], "on_the_method": {"known_error": "We have no test on so narrow a gap, and in our tests on 15 crystals without moments and with gaps over 1 eV, HSE06's electron masses were typically 10% from the measured ones, while holes' are less sure."}}, "run_times": {"this_property": ["HSE06 single point with band energies, 2 runs (5 atoms, 100 k-points): 35 s (bands at 3 k-points) and 36 s (bands at 4 k-points) on 16 vCPUs (AMD EPYC).", "r²SCAN single point with band energies, 2 runs (5 atoms, 49 k-points, bands at 80 k-points): 10 to 11 s each on 4 vCPUs (AMD EPYC).", "r²SCAN+SOC single point with band energies, 2 runs (5 atoms, 49 k-points, bands at 80 k-points): 33 to 35 s each on 16 vCPUs (AMD EPYC).", "HSE06+SOC single point with band energies, 30 runs (5 atoms, 50 k-points): from 58 s (bands at 1 k-point) to 12 min (bands at 25 k-points) on 16 vCPUs, summing to 2.2 h.", "Together these used 36 vCPU-hours."]}}